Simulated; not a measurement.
{"formula": "Mn3Cr3Sn2O16", "space_group": "Cm", "property": "Mössbauer parameters", "of": {"nucleus": "119Sn"}, "method": {"name": "r²SCAN", "program": "dft", "known_error": "In our tests its isomer shifts missed 27 measured ones by 0.12 mm/s on average, and its splittings were typically a quarter off, and too large for tin(II)."}, "notes": ["The parameters are for atoms at rest. Velocities are for the γ ray of 23.87 keV. They are calculated without the U, on the structure and in the magnetic order that r²SCAN+U gave. The splitting has the sign of eQVzz, for the excited level's tabulated quadrupole moment Q of −132 mb (Stone, IAEA, INDC(NDS)-0833, 2021). A site's number counts its element's sites in the structure's order.", "The hyperfine field rests on the calculated magnetic order, leaves out its orbital and dipolar parts, and isn't given as a value. At Sb in Pd₂MnSb it was 15% too large (Phys. Rev. C 13, OSTI 7362589).", "The isomer shift is against CaSnO₃ or SnO₂, from the density at the nucleus by a straight line that is fitted to the measured shifts of 27 sites. How well it ranks similar crystals hasn't been tested.", "Spin–orbit coupling is left out, which can move the gradients at and beside Sn. In our tests it moved some heavy elements' by next to nothing, and Bi's in Bi₂Se₃ by over half.", "The gradients are those of the magnetic state, whose order, uneven filling of the orbitals or slight distortion can give a site a gradient or an asymmetry that the structure's symmetry forbids.", "The remaining notes are on the crystal's structure and ground state.", "In our tests on oxides, the gap in r²SCAN with a U missed measured ones by 0.5 eV on average, and was about as often too wide as too narrow.", "r²SCAN+U can choose the wrong magnetic order, or give one to a crystal that really has none."], "caution": "The crystal's structure or ground state is in some doubt; see the notes after the results.", "structure": {"cell": {"a": 9.97, "b": 5.731, "c": 9.358, "beta": 90.04}, "sites": [["Mn", "2a", 0, 0, 0], ["Mn", "4b", 0.0874, 0.2524, 0.4991], ["Cr", "2a", 0.3371, 0, 0.4922], ["Cr", "4b", 0.2513, 0.2499, 0.9949], ["Sn", "2a", 0.5048, 0, 0.7735], ["Sn", "2a", 0.8427, 0, 0.2755], ["O", "2a", 0.0142, 0, 0.3901], ["O", "2a", 0.1659, 0, 0.0985], ["O", "2a", 0.1691, 0, 0.5979], ["O", "2a", 0.3372, 0, 0.898], ["O", "2a", 0.5104, 0, 0.3921], ["O", "2a", 0.6546, 0, 0.6146], ["O", "2a", 0.695, 0, 0.1126], ["O", "2a", 0.8412, 0, 0.8904], ["O", "4b", 0.0919, 0.2437, 0.892], ["O", "4b", 0.2557, 0.2422, 0.3938], ["O", "4b", 0.4121, 0.2774, 0.1145], ["O", "4b", 0.432, 0.2219, 0.6127]], "relaxed_in": "r²SCAN+U (U = 1.7 eV on Mn and 1 eV on Cr)", "starting_structure": "a calculated one from the Alexandria database"}, "values": {"sites": {"Sn1": {"isomer_shift_mm_per_s": 0.21, "quadrupole_splitting_mm_per_s": 0.59, "Vzz_1e21_V_per_m2": -7.04, "asymmetry": 0.15, "Vzz_axis": "along c", "contact_hyperfine_field_T": null}, "Sn2": {"isomer_shift_mm_per_s": 0.2, "quadrupole_splitting_mm_per_s": 0.55, "Vzz_1e21_V_per_m2": -6.67, "asymmetry": 0.03, "Vzz_axis": "along c", "contact_hyperfine_field_T": null}}, "mean_isomer_shift_mm_per_s": 0.2}, "ground_state": {"method": "r²SCAN+U", "program": "dft", "energy_above_hull_meV_per_atom": 118, "magnetic_order": "ferromagnetic", "kind_of_order_is_decided_in_this_method": false}, "notes_on_the_results": {"notes": ["At Sn1 the calculation gives a contact hyperfine field of +43.3 T, counted as positive along the crystal's net spin moment.", "At Sn2 the calculation gives a contact hyperfine field of +40.9 T, counted as positive along the crystal's net spin moment.", "By Löwdin's projections, Sn1's valence shell holds 0.84 s and 1.41 p electrons, of which the p orbital along the axis of Vzz holds 0.50 electrons, and the two across it 0.46 each on average; Sn2's valence shell holds 0.83 s and 1.41 p electrons, of which the p orbital along the axis of Vzz holds 0.50 electrons, and the two across it 0.46 each on average. These counts move charge from anions to cations, so they compare only between sites with like neighbours, and to about 0.03 electron. In our tests an imbalance of under 0.2 electron followed the gradient poorly. In a few test crystals an s electron was worth about +3.6 mm/s of shift, and a p electron −0.4.", "The remaining notes are on the crystal's structure and ground state.", "The magnetic order is undecided, since the lowest states are too close to rank with confidence.", "The electrons with a U may settle in several states, and this is the lowest that a search found in this cell."]}, "run_times": {"this_property": ["r²SCAN single point, 3 runs (24 atoms, spin-polarised): from 35 s (48 k-points) to 97 s (160 k-points) on 16 vCPUs (AMD EPYC), summing to 3.6 min.", "r²SCAN single point with electric field gradients (24 atoms, 160 k-points, spin-polarised): 79 s on 16 vCPUs (AMD EPYC).", "Together these used 79 vCPU-minutes."]}}